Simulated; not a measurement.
{"formula": "Cd(NO3)(OH)·H2O", "space_group": "Pbca", "property": "one free layer's structure and bands, and the energy to peel it off the crystal", "method": {"name": "r²SCAN+rVV10, with HSE06 for the gap that is marked so", "program": "dft", "known_error": "In our tests its exfoliation energies lay within the wide scatter of measurements for three crystals and 35% under the one measurement for a fourth, the gaps of 11 monolayers were on average a fifth narrower than tunnelling spectra give on a substrate (which itself narrows them), and the ionisation energies of three dichalcogenides were within 0.15 eV of the usual values on a substrate, so that with the narrow gaps their affinities came out 0.4 to 0.6 eV too large, while wide-gap BN's ionisation energy was 1.5 eV too small. Those tests were all without HSE06."}, "notes": ["Energies are for each Å² that the layer has in the crystal.", "The layers touch through hydrogen atoms and may be held by hydrogen bonds, which hold none of the crystals in our tests.", "The layer's values leave out spin–orbit coupling.", "The shortest contact between the crystal's layers is H–O.", "The layer was relaxed with about 14 Å of vacuum between its images, keeping its symmetry, and wasn't tested for distortions or unstable vibrations. Its cell is converged to about 0.3% by its stress, with any steps made between relaxations in fixed cells.", "The space group and the ground state are the bulk crystal's, as are the sizes of the errors in the later notes, though their warnings about the method hold for the layer too.", "The remaining notes are on the crystal's structure and ground state.", "The gap in r²SCAN+rVV10 is typically 20 to 30% too narrow, by our tests."], "caution": "Some of these results are doubtful; see the notes after them.", "values": {"exfoliation_energy_meV_per_Å2": 27.3, "exfoliation_energy_meV_per_atom": 41, "exfoliation_energy_without_relaxing_the_layer_meV_per_Å2": 35.7, "layer_band_gap_eV": 3.96, "layer_gap_is_direct": true, "layer_valence_top_at": "Γ", "layer_conduction_bottom_at": "Γ", "layer_band_gap_hse06_eV": 5.42, "layer_ionisation_energy_eV": 7.75, "layer_electron_affinity_eV": 3.78, "layer_magnetic_order": "none", "layer_thickness_between_outermost_nuclei_Å": 5.93, "layer_strain_when_freed_percent": {"least": -4.2, "greatest": -1.2}, "layer_spacing_in_the_crystal_Å": 6.66, "shortest_contact_between_layers_Å": 1.93}, "structure": {"free_layer": {"layer_group_in_its_standard_setting": "pb2_1a", "cell": {"a": 6.703, "b": 8.517, "gamma": 90.0}, "columns": ["element", "x", "y", "height_Å"], "atoms": [["Cd", 0.0343, 0.0307, -0.367], ["Cd", 0.5343, 0.4693, -0.367], ["Cd", 0.0343, 0.5308, 0.367], ["Cd", 0.5343, 0.9692, 0.367], ["N", 0.0303, 0.2832, -2.266], ["N", 0.5303, 0.2168, -2.266], ["N", 0.0303, 0.7832, 2.266], ["N", 0.5303, 0.7168, 2.266], ["H", 0.3403, 0.9263, -2.127], ["H", 0.8403, 0.5737, -2.127], ["H", 0.2211, 0.5445, -1.996], ["H", 0.7211, 0.9555, -1.996], ["H", 0.2833, 0.7624, -1.323], ["H", 0.7833, 0.7376, -1.323], ["H", 0.2833, 0.2624, 1.323], ["H", 0.7833, 0.2376, 1.323], ["H", 0.2211, 0.0445, 1.996], ["H", 0.7211, 0.4555, 1.996], ["H", 0.3403, 0.4263, 2.127], ["H", 0.8403, 0.0737, 2.127], ["O", 0.0349, 0.4017, -2.967], ["O", 0.5349, 0.0983, -2.967], ["O", 0.0751, 0.1505, -2.68], ["O", 0.575, 0.3495, -2.68], ["O", 0.2931, 0.8841, -1.284], ["O", 0.7931, 0.6159, -1.284], ["O", 0.2668, 0.5903, -1.164], ["O", 0.7668, 0.9097, -1.164], ["O", 0.4766, 0.2058, -1.022], ["O", 0.9766, 0.2942, -1.022], ["O", 0.4766, 0.7058, 1.022], ["O", 0.9766, 0.7942, 1.022], ["O", 0.2668, 0.0903, 1.164], ["O", 0.7668, 0.4097, 1.164], ["O", 0.2931, 0.3841, 1.284], ["O", 0.7931, 0.1159, 1.284], ["O", 0.0751, 0.6505, 2.68], ["O", 0.575, 0.8495, 2.68], ["O", 0.0349, 0.9017, 2.967], ["O", 0.5349, 0.5983, 2.967]], "relaxed_in": "r²SCAN+rVV10"}, "bulk_crystal": {"cell": {"a": 6.786, "b": 13.317, "c": 8.894}, "sites": [["Cd", "8c", 0.2198, 0.2247, 0.0149], ["N", "8c", 0.176, 0.0839, 0.2627], ["H", "8c", -0.0205, 0.6068, 0.9429], ["H", "8c", 0.0313, 0.6633, 0.7379], ["H", "8c", 0.0714, 0.5845, 0.6077], ["O", "8c", 0.0116, 0.6737, 0.9084], ["O", "8c", 0.0433, 0.6555, 0.6237], ["O", "8c", 0.1443, 0.0545, 0.1304], ["O", "8c", 0.1388, 0.0315, 0.3726], ["O", "8c", 0.2497, 0.1715, 0.2783]], "relaxed_in": "r²SCAN+rVV10", "starting_structure": "a calculated one from the Materials Project"}}, "ground_state": {"method": "r²SCAN+rVV10", "program": "dft", "energy_above_hull_meV_per_atom": 0, "magnetic_order": "none"}, "notes_on_the_results": {"notes": ["Where the edges lie is less sure than the gap, since other valleys may come close.", "In HSE06, by the DFT code, at the same positions and without spin–orbit coupling, the layer's gap is 5.42 eV, direct or nearly so. The nitrate ion also absorbs light near 4.1 eV, by an excitation within the ion, which a band gap leaves out (in water at 303 nm: Holliman et al., 2017, Sci. Rep. 7, 11105). The crystal's gap in HSE06 is 5.21 eV.", "The remaining notes are on the crystal's structure and ground state.", "The crystal's relaxation moved far from the starting structure."]}, "run_times": {"this_property": ["r²SCAN+rVV10 single point, 11 runs: from 8 s (40 atoms, 12 k-points, cell with vacuum) to 20 s (80 atoms, 24 k-points) on 16 vCPUs, summing to 2.6 min.", "r²SCAN+rVV10 relaxation in a fixed cell, 9 runs: from 23 s (40 atoms, 12 k-points, cell with vacuum, 8 steps) to 47 s (80 atoms, 24 k-points, 8 steps) on 16 vCPUs, summing to 4.5 min.", "r²SCAN+rVV10 single point with band energies, 2 runs (40 atoms, 12 k-points, cell with vacuum): 23 s (bands at 11 k-points) and 38 s (bands at 36 k-points) on 16 vCPUs (AMD EPYC).", "HSE06 single point with band energies (40 atoms, 6 k-points, bands at 1 k-point, cell with vacuum): 22 s on 32 vCPUs (AMD EPYC).", "HSE06 single point (80 atoms, 8 k-points): 28 s on 32 vCPUs (AMD EPYC).", "Together these used 2.6 vCPU-hours."]}}